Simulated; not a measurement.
{"formula": "CaMgB14", "space_group": "Imma", "property": "point defect", "of": {"defect": "Si on B's site", "site": ["B", "8h", 0, 0.1374, 0.3763]}, "method": {"name": "HSE06 supercell at one k-point, with the atoms held where r²SCAN left them after a search in PBEsol, and corrected for its size", "program": "VASP 6.6.1, with our DFT code for the band gap and the permittivities, and pydefect 0.10.1 for the correction"}, "notes": ["Only the nearest neighbours are listed, so longer bonds may be left out.", "A shallow level's depth isn't the hybrid's own, since the model takes its mass and permittivity from the study in r²SCAN.", "The remaining notes are on the crystal's structure and ground state.", "The gap in r²SCAN is typically 20 to 30% too narrow, by our tests."], "caution": "Some of these results are doubtful; see the notes after them.", "values": {"host_band_gap_eV": 1.77, "stable_charges": [1, 0], "transition_levels": [{"charges": "+1/0", "above_valence_band_eV": 1.74, "below_conduction_band_eV": 0.03, "kind": "shallow donor"}]}, "structure": {"cell": {"a": 5.929, "b": 10.632, "c": 8.256}, "sites": [["Ca", "4e", 0, 0.25, 0.6395], ["Mg", "4c", 0.25, 0.25, 0.25], ["B", "8h", 0, 0.0829, 0.1716], ["B", "8h", 0, 0.1374, 0.3763], ["B", "8h", 0, 0.1654, 0.973], ["B", "16j", 0.158, 0.0599, 0.8392], ["B", "16j", 0.2482, 0.0772, 0.0455]], "relaxed_in": "r²SCAN", "starting_structure": "a calculated one from the Alexandria database"}, "ground_state": {"method": "r²SCAN", "program": "our DFT code", "energy_above_hull_meV_per_atom": 22, "magnetic_order": "none"}, "notes_on_the_results": {"notes": ["Charges from +1 to −1 were calculated, in a supercell of 128 atoms whose images lie 10.2 Å apart. There, at one mean-value k-point, away from Γ, VASP relaxed twelve defect structures with PBEsol, and then, with r²SCAN, the best at each charge that the defect held. A relaxation stops, often at its first step in the second functional, once it is predicted to gain under 4 meV more in the first or 8 meV in the second, and that gain is counted. One that runs out of steps may have up to 50 meV left. The size correction (after Kumagai and Oba) uses a static permittivity of 11.5 to 12.6 by axis. Of three sites it is on the one that is lowest at a charge of +1, by 0.09 and 0.44 eV in PBEsol. Its other charges were started only there, and on another site its levels may differ. Of the five sites that B has, only three were calculated.", "VASP then ran HSE06 on two of the defect's structures and on the perfect cell, with the atoms held. Those are the states that were stable in r²SCAN or might become so, and the hybrid hasn't tested any other charge. The valence-band top is the perfect cell's highest level, moved by r²SCAN's step from its k-point to the true top, and the gap of 1.8 eV is HSE06's by our DFT code.", "As the Fermi level rises through the gap, the defect's charge goes from +1 to 0. (+1/0) is shallow: no deeper state of its electron was found, and a hydrogen-like model with a calculated band mass of 0.34 free-electron masses binds it by roughly 0.032 eV. No negative state was found to be stable in the gap.", "Counting from the valence-band top, the study from r²SCAN's energies, in the same gap, has (+1/0) shallow, about 0.032 eV from the conduction-band bottom by a hydrogen-like model.", "At a charge of +1, it has 4 B at 1.91 to 2.32 Å, where B had 4 B at 1.75 to 2.39 Å.", "In HSE06 some of the charge is in a band at a charge of 0, so that state is left out.", "At a charge of −1 the extra electrons spread widely from each of the search's usual starting structures that settled in PBEsol, whose conduction band lies too low. So four distorted starting structures were relaxed again at a k-point where that band lies 0.83 eV higher. None gave a settled structure with those electrons localised in the gap. A DX centre isn't ruled out.", "These further numbers aren't settled. A state at a charge of 0 isn't counted, since some of the charge is in a band. If it is counted, then by HSE06's own states, at +1 and 0, (+1/0) lies 0.40 eV inside the conduction band. The energy of so spread an electron depends on the cell. At its one k-point, the perfect crystal's lowest empty level lies 0.76 eV above the conduction-band bottom, and the electron gains up to 0.13 eV by exchange with itself."], "on_the_method": {"known_error": "Twenty donors' levels were 0.13 eV from measured ones on average, but the eight deeper than 0.1 eV were 0.3 off and the worst 1.2."}}, "run_times": {"this_property": ["Our DFT code, r²SCAN single point (32 atoms, 45 k-points): 6 s on 4 vCPUs (AMD EPYC).", "Our DFT code, HSE06 single point with band energies (32 atoms, 75 k-points, bands at 5 k-points): 2.4 min on 16 vCPUs (AMD EPYC).", "Our DFT code, r²SCAN single point with band energies (32 atoms, 75 k-points, bands at 4 k-points): 9 s on 4 vCPUs (AMD EPYC).", "Our DFT code, r²SCAN DFPT Γ-point phonons, permittivity and Born charges with their ground state (32 atoms, 72 k-points, further k-points of its own for the field's response): 73 s on 16 vCPUs (AMD EPYC).", "pydefect, finite-size charge corrections, 12 runs: 2 to 3 s each on 4 vCPUs (AMD EPYC), summing to 34 s.", "Its runs, timed or not, include those on the perfect crystal, and the semilocal search for the defect's structures."]}}